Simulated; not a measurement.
{"formula": "Sr2Pt3SnGe4", "space_group": "P-4m2", "property": "relaxed structure and formation energy", "method": {"name": "r²SCAN", "program": "our DFT code", "known_error": "On alloys and other crystals with few anions or none in our tests, it missed measured formation enthalpies by 0.05 eV per atom and volumes by 1.5% on average. Its competing phases and elements may have used any of our builds. Put on one zero, their energies agreed within 0.13 meV per atom in nine of ten, but about one magnetic run in fifty ended in another state."}, "notes": ["A learned potential took the relaxation's first steps, and DFT finished it. No distortion of lower symmetry was looked for, except any that an order of spins or orbitals brings, so the crystal may be unstable against one.", "The values with spin–orbit coupling rest on a further run, with no atom moved. All the others leave it out. In our tests on six compounds, our DFT code and VASP differed by 0.01 eV per atom on average in the coupling's effect on the formation energy.", "The hull is built from a list of measured and predicted phases of these elements, in the same method. Most of those were relaxed by a learned potential and then loosely by DFT, which in a few left the potential's cell as it was.", "In our tests the cohesive energies of 22 transition metals missed by 0.4 eV per atom on average, and a compound carries its elements' errors in proportion.", "The states at the Fermi level are averaged over about 0.1 eV.", "A label such as Pt1 counts that element's sites, in the structure's order.", "The formation energy is relative to fcc Sr (ferromagnetic in r²SCAN, unlike the real metal; the moments lower that metal by about 8 meV per Sr atom), fcc Pt, grey Sn and diamond Ge.", "Our list of phases has no other structure of this formula, so none was compared.", "r²SCAN puts grey tin, the reference for Sn, about 0.1 eV per atom too far below white tin, the metal (against the real difference in Mehl et al., arXiv:2010.07168). So a metal's formation energy can be about 0.1 eV too high for each Sn atom, as our fit to measured intermetallics also finds, with a wide scatter. That changes its energy above the hull only where elemental Sn is a competing phase."], "values": {"formation_energy_eV_per_atom": -0.713, "energy_above_hull_meV_per_atom": 46, "cohesive_energy_eV_per_atom": 4.65, "band_gap_eV": 0.0, "states_at_fermi_level_per_eV_per_atom": 0.37, "unenhanced_sommerfeld_coefficient_mJ_per_K2_per_mol_of_atoms": 0.86, "density_g_per_cm3": 9.37, "volume_Å3_per_atom": 20.72, "magnetic_order": "none", "formation_energy_with_spin_orbit_eV_per_atom": -0.697, "band_gap_with_spin_orbit_eV": 0.0, "states_at_fermi_level_with_spin_orbit_per_eV_per_atom": 0.37, "dimensions_of_bonding": 3, "is_polar": false, "nearest_neighbours_Å": {"Pt–Ge": 2.48, "Sn–Ge": 2.74, "Sr–Ge": 3.33}, "neighbours": {"Sr": "8 Ge (4 at 3.33 and 4 at 3.37 Å), 6 Pt (4 at 3.39 and 2 at 3.54 Å) and 2 Sn at 3.54 Å", "Pt1": "4 Ge at 2.74 Å, 4 Sn at 3.12 Å and 4 Sr at 3.54 Å", "Pt2": "5 Ge (1 at 2.48 and 4 at 2.52 Å) and 4 Sr at 3.39 Å", "Sn": "4 Ge at 2.74 Å, 4 Pt at 3.12 Å and 4 Sr at 3.54 Å", "Ge1 and Ge2": "4 Pt at 2.52 Å, 4 Ge at 3.12 Å and 4 Sr at 3.37 Å", "Ge3": "3 Pt (1 at 2.48 and 2 at 2.74 Å), 2 Sn at 2.74 Å and 4 Sr at 3.33 Å"}, "shortest_distances_of_other_pairs_Å": {"Pt–Pt": 3.96}, "lowest_mixture_of_other_formulas": [{"formula": "SrPt2Ge2", "space_group": "P2_1/c", "share_of_atoms": 0.423, "formation_energy_eV_per_atom": -0.858, "structure_is_by_analogy": true}, {"formula": "SrPtGe3", "space_group": "I4mm", "share_of_atoms": 0.385, "formation_energy_eV_per_atom": -0.657, "structure_is_from": "the Materials Project"}, {"formula": "SrPtSn2", "space_group": "Cmcm", "share_of_atoms": 0.154, "formation_energy_eV_per_atom": -0.806, "structure_is_by_analogy": true}, {"formula": "Pt2Sn3", "space_group": "P6_3/mmc", "share_of_atoms": 0.038, "formation_energy_eV_per_atom": -0.511, "structure_is_from": "the Materials Project"}], "energy_above_that_mixture_meV_per_atom": 46}, "structure": {"cell": {"a": 4.412, "c": 10.645}, "sites": [["Sr", "2g", 0, 0.5, 0.2607], ["Pt", "1a", 0, 0, 0], ["Pt", "2g", 0, 0.5, 0.6147], ["Sn", "1b", 0.5, 0.5, 0], ["Ge", "1c", 0.5, 0.5, 0.5], ["Ge", "1d", 0, 0, 0.5], ["Ge", "2g", 0, 0.5, 0.8474]], "relaxed_in": "r²SCAN", "before_relaxation": {"source": "a calculated one from the Alexandria database", "space_group": "P-4m2", "cell": {"a": 4.434, "c": 10.821}, "sites": [["Sr", "2g", 0, 0.5, 0.2585], ["Pt", "1a", 0, 0, 0], ["Pt", "2g", 0, 0.5, 0.6167], ["Sn", "1b", 0.5, 0.5, 0], ["Ge", "1c", 0.5, 0.5, 0.5], ["Ge", "1d", 0, 0, 0.5], ["Ge", "2g", 0, 0.5, 0.8473]]}}, "notes_on_the_results": {"notes": ["No lower state came from starting with parallel or opposed spins."]}, "run_times": {"relaxation_and_ground_state": ["The learned potential PET-MAD, first guess at the structure, which DFT may not use (10 atoms): 14 s on 4 vCPUs (AMD EPYC).", "Our DFT code, r²SCAN single point, 9 runs (10 atoms): from 17 s (196 k-points, light settings) to 59 s (192 k-points, spin-polarised, light settings) on 4 vCPUs (Intel Xeon), summing to 4.8 min.", "Our DFT code, r²SCAN single point, 3 runs (20 atoms, spin-polarised, light settings): from 13 s to 23 s (both of those: 98 k-points) on 16 vCPUs, summing to 50 s.", "Our DFT code, r²SCAN relaxation, 2 runs (10 atoms, 4 steps): 7 s (196 k-points) and 16 s (432 k-points) on 16 vCPUs.", "Our DFT code, r²SCAN single point with band energies (10 atoms, 256 k-points, bands at 121 k-points): 13 s on 16 vCPUs (AMD EPYC).", "Our DFT code, r²SCAN single point with density of states (10 atoms, 147 k-points, 1,176-point k-mesh for the density of states): 11 s on 16 vCPUs (AMD EPYC).", "Our DFT code, r²SCAN+SOC single point with density of states (10 atoms, 147 k-points, 1,176-point k-mesh for the density of states): 26 s on 16 vCPUs (AMD EPYC).", "Together these used 53 vCPU-minutes."]}}